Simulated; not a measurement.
{"material": "Two layers of HfSe₂, antiparallel, at +2% biaxial strain", "series": ["Two layers of HfSe₂, antiparallel: the biaxial strain changes"], "method": "Plane-wave PAW DFT in VASP, with static nuclei and a dipole correction, for a free-standing stack. It's relaxed in r²SCAN+rVV10 at 380 eV and 12×12 k-points, and again in each of rev-vdW-DF2, optB86b-vdW and LDA, on that method's own lattice. The lattice is the lone layer's, with the stated strain (positive is tensile). HSE06-D3(BJ) gives single points on the r²SCAN+rVV10 structures, at 350 eV and 9×9 k-points. Levels are generalised Kohn–Sham ones, on the mesh and the lines of symmetry, or for HSE06 on its mesh and at the main method's edges and valleys. Spin–orbit coupling is left out unless it's named, and starts with spin were tried in r²SCAN+rVV10. Each layer's type of structure is assumed, and it may never have been made in that form. The whole upper layer is shifted along the cell's long diagonal, and at each shift only its mean place in the plane is held. Each stacking keeps its symmetry, which in the hollows is threefold. Barriers and stresses are read from a Fourier series through those energies and slopes. Real bilayers switch by moving their walls, so the barrier gives no coercive field. The FFT grids are set by hand, so that compared runs share them, and VASP warns wherever one is under its accurate size.", "definitions": "In the eclipsed stacking the facing anions lie over each other, and the hollow ones are a third and two thirds of the cell's long diagonal from it. A stacking's letters are its planes' sites from the bottom, with capitals for the anions and a space between layers. Two layers are parallel if the sites run the same way from the first plane of each to its second. The binding energy is against the layers alone on the same lattice, per area of one interface, and a spacing is between the facing planes of atoms. The potential's step is the electrostatic potential in the vacuum above less that below, and so is positive where the dipole points up. An electron's vacuum level is that much higher below than above. The polarisation is the dipole per area, which is ε₀ times the step. The moved electrons are those that cross the middle of a gap as the layers are put together.", "known_errors": ["Against measurements, r²SCAN+rVV10's mean absolute error, as a share of their mean, is 16% for the steps of BN's and four dichalcogenides' parallel stacks of 2 to 6 layers (chiefly Wang et al., arXiv:2108.07659, and Cao et al., arXiv:2407.20303; 14 values, mostly too low; 18% in changes between like cases, with 13 of 16 the right way; mark met); 2.8% for a BN bilayer's steps up to 1.7 GPa (arXiv:2609.30491; 5 values, mostly too high; 13% in changes between like cases, with 10 of 10 the right way; mark met); 6% for the splittings at K between the layers of WSe₂ (2 values; 36% in changes between like cases, with 1 of 1 the right way; mark met); 7% for bilayers' shear modes (10 values, mostly too low; 29% in changes between like cases, with 4 of 4 the right way; mark met); 6% for their breathing modes (7 values, mostly too low; 48% in changes between like cases, with 5 of 5 the right way; mark met); 51% for a shear wall's width in WS₂ (Weston et al., arXiv:1911.12664, who don't define it; 1 value, too high; mark missed); 0.3% for hexagonal layers' lattice constants, against their bulk crystals' (11 values, mostly too high; 2.2% in changes between like cases, with 53 of 53 the right way; mark met); 1.6% for the distances between layers' middles, against their bulk crystals' (13 values, mostly too high; 3.4% in changes between like cases, with 67 of 67 the right way; mark met). The marks are our own, and were set beforehand.", "Barriers and binding energies weren't checked against measurements. In an early sample of these bilayers, the bridge's energy differs from the RPA's by 6% (40 cases, and 30% at worst) in r²SCAN+rVV10, and by 77% (40 cases, mostly above, and 124% at worst) in HSE06-D3(BJ). Neither the RPA nor HSE06-D3(BJ) has its own spacings, on which that energy depends steeply.", "The LDA has no long-range dispersion. Its binding energies in an early sample of bilayers differ from r²SCAN+rVV10's by 34% (144 cases, mostly below, and 50% at worst).", "In an early sample, Quantum ESPRESSO differs from VASP by 7% (47 cases, mostly below, and at worst −9.9 against +1.9 mV) in the step, and 11% (56 cases, mostly below, and 18% at worst) in the bridge's energy. Each such percentage is the sum of the differences' sizes over the sum of the values'. A later case can differ by more than the sample's worst.", "A Janus layer's own step differs between the codes through Quantum ESPRESSO's potentials, which were made for PBE. In one MoSSe layer its step is 11% under VASP's with PseudoDojo's and 5% over with SG15's, while harder potentials move VASP's by under 2%.", "Band edges and gaps weren't checked against measurements. These methods' gaps, HSE06's included, are usually under a free layer's quasiparticle gap."], "layers_from_the_bottom": [{"layer": "HfSe₂", "structure": "octahedral (T)", "r²SCAN+rVV10": {"own_lattice_constant_A": 3.748, "strain_percent": 2.0, "size_of_its_own_step_V": 0.0}}], "symmetry": "The two hollow stackings are each other's mirror images, with the same energy and opposite dipoles. So only the first is listed, and the bridge and the eclipsed stacking have no vertical dipole.", "lattice_constant_A": {"r²SCAN+rVV10": 3.823, "rev-vdW-DF2": 3.809, "optB86b-vdW": 3.803, "LDA": 3.748}, "binding_energy_in_the_lower_hollow_meV_per_A2": {"r²SCAN+rVV10": 15.75, "LDA": 11.0}, "stackings": {"first hollow": {"sites": "AbC AcB", "spacing_A": {"r²SCAN+rVV10": 3.198, "rev-vdW-DF2": 3.119, "optB86b-vdW": 3.122, "LDA": 2.986}, "potential's_step_mV": {"r²SCAN+rVV10": 46.5, "rev-vdW-DF2": 64.3, "optB86b-vdW": 63.5, "LDA": 88.6, "HSE06-D3(BJ)": 38.8}, "upward_force_left_on_the_upper_layer_eV_per_A_per_cell": {"HSE06-D3(BJ)": -0.121}, "electrons_moved_up_1e12_per_cm2": {"r²SCAN+rVV10": [-1.06]}, "rise_of_the_mean_potential_at_the_atoms_between_the_layers_mV": {"r²SCAN+rVV10": 38.3, "rev-vdW-DF2": 53.7, "rev-vdW-DF2 with spin–orbit coupling": 53.4, "optB86b-vdW": 53.3, "LDA": 72.9, "HSE06": 31.3}, "shear_mode_of_rigid_layers_per_cm": {"r²SCAN+rVV10": 11.7, "optB86b-vdW": 11.7, "LDA": 11.7}, "breathing_mode_of_rigid_layers_per_cm": {"r²SCAN+rVV10": 26.1, "rev-vdW-DF2": 26.7, "optB86b-vdW": 26.6, "LDA": 28.3}, "gap_eV": {"r²SCAN+rVV10": 1.122, "rev-vdW-DF2": 0.659, "rev-vdW-DF2 with spin–orbit coupling": 0.471, "optB86b-vdW": 0.656, "LDA": 0.45, "HSE06": 1.485}, "valence_and_conduction_edges_against_the_vacuum_above_eV": {"r²SCAN+rVV10": [-6.04, -4.918], "rev-vdW-DF2": [-5.784, -5.125], "rev-vdW-DF2 with spin–orbit coupling": [-5.592, -5.121], "optB86b-vdW": [-5.74, -5.084], "LDA": [-5.672, -5.222], "HSE06": [-6.247, -4.761]}, "their_places": {"r²SCAN+rVV10": ["Γ, with 72% and 28% on the layers from the bottom", "M, with 11% and 89% on the layers from the bottom"], "rev-vdW-DF2 with spin–orbit coupling": ["Γ, with 75% and 25% on the layers from the bottom", "M, with 10% and 90% on the layers from the bottom"], "HSE06": ["Γ, with 68% and 32% on the layers from the bottom", "M, with 23% and 77% on the layers from the bottom"]}}, "bridge": {"sites": "midway between the hollows", "energy_over_the_first_hollow_meV_per_cell": {"r²SCAN+rVV10": 13.5, "LDA": 12.57, "HSE06-D3(BJ)": 23.29}, "spacing_A": {"r²SCAN+rVV10": 3.3, "LDA": 3.075}, "upward_force_left_on_the_upper_layer_eV_per_A_per_cell": {"HSE06-D3(BJ)": -0.119}}, "eclipsed": {"sites": "AbC CbA", "energy_over_the_first_hollow_meV_per_cell": {"r²SCAN+rVV10": 69.15, "LDA": 56.85, "HSE06-D3(BJ)": 116.68}, "spacing_A": {"r²SCAN+rVV10": 3.759, "rev-vdW-DF2": 3.639, "optB86b-vdW": 3.643, "LDA": 3.513}, "upward_force_left_on_the_upper_layer_eV_per_A_per_cell": {"HSE06-D3(BJ)": -0.107}}}, "sliding_between_the_hollows": {"change_in_the_step_from_the_first_to_the_second_mV": {"r²SCAN+rVV10": -93.1, "rev-vdW-DF2": -128.6, "optB86b-vdW": -127.0, "LDA": -177.1, "HSE06-D3(BJ)": -77.5}, "half_the_change_in_polarisation_pC_per_m": {"r²SCAN+rVV10": 0.412, "rev-vdW-DF2": 0.569, "optB86b-vdW": 0.562, "LDA": 0.784, "HSE06-D3(BJ)": 0.343}, "methods_agree_on_that_change's_sign": "yes", "barrier_from_the_lower_hollow_meV_per_cell": {"r²SCAN+rVV10": 13.5, "LDA": 12.57}, "barrier_from_the_lower_hollow_meV_per_A2": {"r²SCAN+rVV10": 1.066, "LDA": 1.033}, "largest_shear_stress_out_of_the_lower_hollow_MPa": {"r²SCAN+rVV10": 245.0, "LDA": 242.0}}, "lone_wall_between_opposite_domains": {"model": "These are worked out from each method's sliding curve and the layer's stiffness, by the continuum Frenkel–Kontorova model of two flat sheets that share the strain, and not from a cell with a wall in it. A shear wall runs along the slip, and a tensile one across it. The width is the slip over its steepest gradient.", "layer's_C11_and_C12_N_per_m": {"r²SCAN+rVV10": [69.7, 10.1], "rev-vdW-DF2": [64.0, 9.2], "optB86b-vdW": [64.6, 9.5], "LDA": [66.7, 9.6]}, "shear_wall's_energy_eV_per_nm": {"r²SCAN+rVV10": 0.659, "optB86b-vdW": 0.632, "LDA": 0.623}, "shear_wall's_width_nm": {"r²SCAN+rVV10": 4.61, "optB86b-vdW": 4.37, "LDA": 4.49}, "tensile_wall's_energy_eV_per_nm": {"r²SCAN+rVV10": 1.009, "optB86b-vdW": 0.967, "LDA": 0.952}, "tensile_wall's_width_nm": {"r²SCAN+rVV10": 7.05, "optB86b-vdW": 6.69, "LDA": 6.87}}, "r²SCAN+rVV10_along_the_long_diagonal": {"shift_from_the_eclipsed_stacking_A": [0.0, 1.104, 2.207, 2.759, 3.311], "energy_meV_per_cell": [69.15, 42.07, 0.0, 7.77, 13.5], "spacing_A": [3.759, 3.506, 3.198, 3.25, 3.3], "potential's_step_mV": [0.0, 10.9, 46.5, 32.0, 0.0]}, "r²SCAN+rVV10_structure_in_the_first_hollow": {"cell_A": [[3.3111, -1.9117, 0.0], [3.3111, 1.9117, 0.0], [0.0, 0.0, 24.0]], "fractional_positions": {"Se": "0.0000 0.0000 0.3062; 0.6667 0.6667 0.4334; 0.0000 0.0000 0.5666; 0.3333 0.3333 0.6938", "Hf": "0.3333 0.3333 0.3698; 0.6667 0.6667 0.6302"}}, "run_times": ["r²SCAN+rVV10 relaxation in VASP, 8 runs (3 to 6 atoms): 77 to 326 s each on 8 vCPUs (AMD EPYC, Intel Xeon).", "r²SCAN+rVV10 relaxation in VASP, 4 runs (6 atoms): 268 to 533 s each on 16 vCPUs (AMD EPYC).", "r²SCAN+rVV10 single point and bands in VASP (6 atoms): 192 s on 16 vCPUs (AMD EPYC).", "r²SCAN+rVV10 single points in VASP (6 atoms): 515 s on 8 vCPUs (AMD EPYC).", "rev-vdW-DF2 relaxation in VASP, 10 runs (3 to 6 atoms): 28 to 600 s each on 8 vCPUs (AMD EPYC, Intel Xeon).", "rev-vdW-DF2 single point and bands in VASP (6 atoms): 104 s on 8 vCPUs (AMD EPYC).", "rev-vdW-DF2 single point and bands with spin–orbit coupling in VASP (6 atoms): 239 s on 16 vCPUs (AMD EPYC).", "rev-vdW-DF2 single points in VASP (6 atoms): 254 s on 8 vCPUs (AMD EPYC).", "optB86b-vdW relaxation in VASP, 10 runs (3 to 6 atoms): 37 to 306 s each on 8 vCPUs (AMD EPYC, Intel Xeon).", "optB86b-vdW single point and bands in VASP (6 atoms): 72 s on 8 vCPUs (Intel Xeon).", "optB86b-vdW single points in VASP (6 atoms): 346 s on 8 vCPUs (AMD EPYC).", "LDA relaxation in VASP, 10 runs (3 to 6 atoms): 20 to 429 s each on 8 vCPUs (AMD EPYC, Intel Xeon).", "LDA single point and bands in VASP (6 atoms): 54 s on 8 vCPUs (AMD EPYC).", "LDA single points in VASP (6 atoms): 264 s on 8 vCPUs (AMD EPYC).", "HSE06-D3(BJ) single point in VASP, 3 runs (6 atoms): 614 to 1,781 s each on 32 vCPUs (AMD EPYC).", "r²SCAN+rVV10 single points with spin in VASP (6 atoms): 309 s on 8 vCPUs (AMD EPYC).", "r²SCAN+rVV10 single points of the layers, together and alone, in VASP (6 atoms): 287 s on 8 vCPUs (Intel Xeon)."]}